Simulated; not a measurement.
{"material": "amorphous Ge₂₈Te₆₆Se₆", "family": "selector and phase-change alloys", "design": {"base": "Te", "second": "Ge", "second_percent": 28, "third": "Se", "third_percent": 6, "fourth": null, "fourth_percent": 0}, "nominal_atomic_percent": {"Ge": 28.0, "Se": 6.0, "Te": 66.0}, "method": "One cell of this glass, which learned potentials quenched from the melt and DFT then relaxed. One cell's values scatter about the glass's. The melts were cooled under a load, which was chosen to bring six trial glasses near their measured densities. So fast a quench leaves more disorder than a real glass has, and the composition may really crystallise or unmix. The cells were relaxed in r²SCAN+rVV10 at one k-point, without spin, first by VASP and then more tightly by our DFT code, which moved this cell's atoms by up to 0.56 Å. The density, the neighbours, the spectrum and HSE06's levels are our DFT code's, of the cells as it left them. The moduli, the formation energy and any dielectric constant are VASP's, of the cells as VASP had left them. A cell counts as relaxed if no force is over 0.15 eV/Å. A learned potential proposes how the ions follow a strain or a field, and directions in which it slides are pinned. That can leave one cell's modulus a fifth too high. The moduli are Voigt's averages, an upper bound. Neighbours are counted within 0.4 Å of the sum of their covalent radii but not across four-membered rings, and their means are over the atoms. The mean bond length averages each kind of bond's median. The formation energy is from the elements' crystals and molecules, whose runs had their own cutoff and k-meshes, with no correction. The electrons' responses are plain r²SCAN's. The spectrum is our DFT code's, of independent electrons on a 2×2×2 mesh, with the empty bands raised by HSE06's shift. Tauc's line is fitted where α is 100,000 to 400,000 per cm. The index is at 1550 nm, from that spectrum alone. The index leaves out the defects' absorption, below the Tauc gap or under 0.25 eV in r²SCAN. A nearly gapless cell's index can be a fifth from the others'. In plain r²SCAN this cell's gap is 0.54 eV at Γ, but 0.32 eV on the spectrum's mesh, so a gap at Γ overstates its band gap.", "check_against_measurements": {"summary": "Against measurements on chalcogenide films and glasses, this method's mean error, and its root-mean-square error in a change, were: density 3% low and 4% (32 cases, and 1 with no value); Young's modulus 14% low and 20% (32 cases); index 7% high and 11% (18 cases); dielectric constant κ 4% high and 24% (8 cases, and 2 with no value); Tauc gap 22% low and 29% (27 cases). Over amorphous materials of all sorts, they were 1% high and 2% for 50 bond lengths, and 1% high and 13% for 53 coordination numbers. Between like materials the Tauc gap did no better than predicting no change. There were too few cases to judge dielectric constant κ. No formation energy or thermal conductivity was compared. The check didn't have our DFT code's relaxation, spectra and levels, so the errors with those are untested.", "properties": {"density": {"bar": "met", "least_change_taken_as_resolved": "10%"}, "Young's modulus": {"bar": "missed, with an error in a change of 20%, against a bar of 13% and 44% for predicting no change", "least_change_taken_as_resolved": "22%"}, "refractive index": {"bar": "missed, with an error in a change of 11%, against a bar of 3.5% and 22% for predicting no change", "least_change_taken_as_resolved": "13%"}, "mean bond length": {"bar": "missed, with an error in a change of 2.7% among films, against a bar of 2% and 22% for predicting no change", "least_change_taken_as_resolved": "4%"}, "mean coordination number": {"bar": "missed, with an error in a change of 13% (15% among films), against a bar of 10% and 69% for predicting no change", "least_change_taken_as_resolved": "17%"}}, "failed": {"Tauc gap, between like materials": "an error in a change of 29%, against a bar of 9% and 24% for predicting no change"}}, "atoms_in_the_cell": {"Ge": 28, "Se": 6, "Te": 66}, "density_g_per_cm3": 5.293, "youngs_modulus_gpa": null, "mean_coordination": 2.64, "mean_bond_length_angstrom": 2.649, "formation_energy_ev_per_atom": 0.04, "refractive_index": 4.21, "tauc_gap_ev": 0.609, "bulk_modulus_gpa": null, "shear_modulus_gpa": null, "hse06_gap_between_levels_at_gamma_ev": 0.744, "failures": ["It gave no response to a field. As VASP had left it, its gap in r²SCAN is under 0.25 eV, which is too narrow for a finite field."], "structure_from_the_learned_potential": {"cubic_cell_side_angstrom": 14.967, "positions_angstrom": {"Ge": [[8.559, 12.144, 14.399], [6.811, 13.697, 7.367], [2.587, 7.173, 7.138], [10.062, 8.805, 11.14], [10.717, 1.878, 2.394], [0.937, 9.959, 9.23], [13.957, 0.732, 10.326], [12.112, 10.768, 8.456], [8.914, 6.512, 13.592], [12.092, 14.588, 9.029], [10.927, 4.606, 5.074], [2.89, 2.42, 0.847], [4.086, 10.709, 7.093], [12.543, 10.058, 2.12], [1.147, 6.619, 14.729], [12.452, 6.433, 14.573], [9.912, 8.42, 6.206], [14.679, 3.137, 12.898], [12.84, 1.222, 5.371], [13.941, 4.639, 11.084], [1.599, 5.801, 10.941], [3.898, 6.131, 2.174], [9.464, 9.918, 0.103], [9.369, 0.061, 5.379], [10.033, 6.676, 8.03], [2.672, 8.806, 12.571], [2.372, 0.213, 11.973], [6.076, 2.535, 8.324]], "Se": [[11.376, 4.839, 7.385], [0.442, 7.818, 12.752], [13.936, 2.915, 9.378], [7.993, 7.757, 11.452], [10.22, 10.337, 2.35], [12.618, 12.882, 7.433]], "Te": [[0.903, 8.575, 1.502], [0.612, 7.325, 8.865], [11.401, 4.776, 12.072], [0.658, 1.55, 2.174], [5.215, 12.256, 8.879], [14.549, 4.524, 0.246], [7.801, 2.804, 11.964], [4.615, 8.399, 8.193], [4.06, 1.212, 7.325], [11.695, 12.737, 12.552], [10.167, 14.154, 14.681], [11.538, 14.571, 3.764], [7.465, 9.84, 5.48], [13.743, 10.673, 10.474], [1.199, 14.455, 9.794], [3.636, 5.828, 14.545], [4.719, 2.286, 3.013], [2.569, 11.61, 2.962], [2.633, 3.746, 9.266], [5.988, 4.715, 2.789], [13.662, 11.186, 4.19], [7.839, 13.673, 3.265], [7.042, 4.6, 13.913], [0.128, 12.728, 2.186], [5.262, 11.462, 13.265], [10.18, 6.884, 4.052], [6.074, 7.419, 4.896], [9.637, 10.636, 9.3], [11.208, 2.968, 14.287], [10.498, 5.122, 0.931], [0.073, 0.012, 6.037], [2.585, 10.896, 11.017], [7.103, 4.353, 6.801], [7.739, 5.933, 9.086], [7.771, 0.629, 8.961], [11.122, 1.421, 7.39], [5.28, 3.728, 10.506], [1.949, 1.561, 4.631], [8.979, 12.497, 6.611], [1.865, 13.65, 14.018], [4.84, 14.854, 11.271], [2.889, 4.661, 6.626], [3.826, 14.839, 0.565], [10.21, 14.307, 10.769], [5.928, 0.97, 13.544], [11.743, 7.218, 9.931], [2.294, 2.726, 12.701], [6.38, 12.119, 0.867], [1.644, 8.161, 4.921], [13.228, 7.512, 2.236], [1.463, 11.019, 6.874], [1.845, 5.617, 3.763], [4.885, 8.486, 2.593], [8.303, 0.745, 1.464], [9.082, 2.918, 4.264], [5.809, 0.174, 5.404], [5.084, 11.426, 4.815], [13.466, 0.775, 12.898], [11.413, 9.058, 13.473], [3.21, 9.815, 14.938], [7.603, 8.158, 0.301], [12.503, 9.144, 6.413], [7.708, 12.012, 11.965], [4.089, 6.938, 11.42], [13.597, 11.315, 0.078], [13.148, 3.524, 4.122]]}}, "structure_relaxed_by_dft": {"cubic_cell_side_angstrom": 15.079, "positions_angstrom": {"Ge": [[8.356, 12.01, 14.668], [6.735, 13.668, 7.232], [2.629, 7.195, 7.146], [10.314, 8.992, 11.24], [10.307, 1.627, 2.738], [0.864, 9.874, 9.293], [14.052, 0.84, 10.481], [12.151, 10.956, 8.594], [9.189, 6.312, 13.403], [12.197, 14.778, 9.226], [11.169, 4.757, 5.161], [2.769, 2.542, 0.803], [4.063, 10.747, 7.142], [12.719, 10.342, 2.326], [1.207, 6.882, 14.913], [12.514, 6.178, 14.601], [9.951, 8.507, 6.216], [14.796, 3.258, 12.956], [12.957, 1.192, 5.375], [13.832, 4.815, 11.223], [1.539, 5.746, 10.917], [4.151, 6.205, 2.104], [9.547, 9.876, 0.153], [9.342, 0.348, 6.043], [10.124, 6.817, 8.094], [2.889, 8.684, 12.304], [2.405, 0.263, 12.016], [6.072, 2.596, 8.043]], "Se": [[11.473, 4.942, 7.498], [0.65, 7.842, 12.704], [14.027, 3.047, 9.541], [8.326, 7.722, 11.568], [10.351, 10.234, 2.403], [12.718, 13.077, 7.633]], "Te": [[1.31, 9.271, 1.365], [0.551, 7.265, 8.766], [11.407, 4.536, 12.662], [0.493, 1.766, 2.132], [5.168, 12.387, 8.895], [14.733, 4.621, 0.196], [7.976, 2.579, 11.955], [4.634, 8.448, 8.239], [4.117, 1.185, 7.045], [11.242, 12.754, 12.513], [9.913, 14.112, 14.692], [11.505, 14.665, 3.862], [7.492, 9.95, 5.532], [13.844, 10.751, 10.566], [1.169, 14.637, 9.852], [3.706, 5.972, 14.623], [4.619, 2.278, 2.901], [2.108, 11.645, 2.88], [2.633, 3.646, 9.185], [6.097, 4.629, 2.783], [13.423, 11.578, 4.538], [7.993, 13.239, 3.33], [7.137, 4.663, 13.546], [14.873, 13.239, 2.544], [4.706, 12.035, 13.267], [10.699, 7.081, 4.085], [6.355, 7.408, 4.929], [9.678, 10.83, 9.465], [11.25, 2.468, 0.452], [10.756, 5.057, 1.277], [0.077, 14.926, 5.85], [2.637, 10.882, 10.942], [7.067, 4.652, 6.756], [7.836, 5.987, 9.164], [7.835, 0.696, 8.512], [11.358, 1.537, 7.534], [5.271, 3.488, 10.347], [1.881, 1.544, 4.514], [9.053, 12.63, 6.666], [1.843, 13.828, 14.083], [4.949, 14.861, 11.503], [2.777, 4.683, 6.569], [3.744, 0.023, 0.589], [10.129, 14.576, 10.738], [6.071, 1.138, 13.616], [11.896, 7.415, 9.923], [2.315, 2.8, 12.676], [6.389, 12.172, 1.316], [1.788, 8.325, 4.974], [13.975, 8.066, 2.371], [1.429, 10.992, 6.957], [1.998, 5.883, 3.582], [5.568, 8.402, 2.461], [8.129, 0.487, 1.767], [9.121, 3.145, 4.555], [5.79, 15.03, 5.184], [4.96, 11.255, 4.787], [13.585, 0.911, 13.037], [11.567, 9.366, 13.608], [4.204, 9.474, 14.406], [8.128, 7.68, 0.422], [12.503, 9.338, 6.534], [7.324, 11.658, 12.312], [4.073, 6.671, 11.215], [13.543, 11.964, 0.455], [13.271, 3.505, 4.185]]}}, "structure_as_vasp_had_left_it": {"cubic_cell_side_angstrom": 15.043, "positions_angstrom": {"Ge": [[8.408, 12.077, 14.629], [6.729, 13.641, 7.162], [2.545, 7.16, 7.077], [10.136, 8.895, 11.285], [10.495, 1.851, 2.554], [0.835, 9.843, 9.223], [14.04, 0.739, 10.483], [12.106, 10.856, 8.607], [8.971, 6.452, 13.763], [12.183, 14.663, 9.185], [11.047, 4.722, 5.211], [2.789, 2.513, 0.719], [4.053, 10.726, 7.11], [12.678, 10.278, 2.293], [1.237, 6.821, 14.725], [12.62, 6.334, 14.376], [9.922, 8.48, 6.328], [14.819, 3.174, 13.014], [12.956, 1.212, 5.312], [13.947, 4.696, 11.237], [1.632, 5.667, 10.858], [3.968, 6.142, 2.18], [9.463, 9.904, 0.239], [9.379, 0.376, 5.947], [10.044, 6.766, 8.179], [2.867, 8.707, 12.27], [2.458, 0.22, 11.967], [6.087, 2.582, 8.054]], "Se": [[11.334, 4.857, 7.557], [0.612, 7.847, 12.621], [14.053, 2.943, 9.547], [8.149, 7.639, 11.633], [10.315, 10.248, 2.472], [12.682, 12.956, 7.592]], "Te": [[1.159, 8.909, 1.3], [0.529, 7.205, 8.767], [11.492, 4.551, 12.513], [0.487, 1.589, 1.941], [5.176, 12.354, 8.857], [14.771, 4.658, 0.278], [7.979, 2.69, 11.945], [4.576, 8.39, 8.178], [4.113, 1.214, 7.011], [11.464, 12.813, 12.523], [9.972, 14.185, 14.64], [11.502, 14.721, 3.761], [7.517, 9.922, 5.527], [13.805, 10.691, 10.574], [1.211, 14.542, 9.813], [3.73, 5.975, 14.613], [4.714, 2.251, 2.819], [2.3, 11.785, 3.043], [2.681, 3.621, 9.148], [6.044, 4.712, 2.816], [13.457, 11.456, 4.503], [8.047, 13.39, 3.252], [7.092, 4.547, 13.793], [14.962, 13.094, 2.606], [4.712, 12.044, 13.208], [10.516, 7.038, 4.161], [6.243, 7.381, 4.951], [9.609, 10.726, 9.428], [11.255, 2.787, 15.042], [10.759, 5.317, 1.052], [0.12, 14.949, 5.776], [2.625, 10.867, 10.855], [7.074, 4.636, 6.771], [7.726, 6.001, 9.219], [7.871, 0.677, 8.473], [11.397, 1.503, 7.501], [5.312, 3.486, 10.371], [1.902, 1.566, 4.334], [9.031, 12.551, 6.602], [1.921, 13.728, 14.037], [5.01, 14.813, 11.449], [2.716, 4.646, 6.483], [3.827, 0.019, 0.559], [10.12, 14.433, 10.721], [6.085, 1.147, 13.585], [11.776, 7.28, 10.069], [2.371, 2.749, 12.714], [6.424, 12.251, 1.302], [1.725, 8.321, 4.9], [13.71, 7.869, 2.244], [1.419, 10.954, 6.855], [1.808, 5.756, 3.65], [5.072, 8.467, 2.698], [8.247, 0.664, 1.65], [9.087, 3.075, 4.501], [5.828, 0.046, 5.129], [5.038, 11.362, 4.809], [13.614, 0.805, 13.065], [11.416, 9.086, 13.669], [4.079, 9.536, 14.415], [7.703, 7.997, 0.514], [12.491, 9.215, 6.583], [7.36, 11.617, 12.298], [4.132, 6.691, 11.256], [13.587, 11.845, 0.435], [13.214, 3.592, 4.228]]}}, "notes_on_the_results": {"why_null": "Values of youngs_modulus_gpa, bulk_modulus_gpa and shear_modulus_gpa that aren't known to be sound are left out."}, "run_times": ["melt and quench on a learned NEP in LAMMPS, and an anneal on PET-MAD-S 1.6, 6 runs (100 atoms): 645 to 668 s each on 4 vCPUs (Intel Xeon).", "r²SCAN+rVV10 relaxation in our DFT code, 6 runs (100 atoms): 295 to 823 s each on 8 vCPUs (AMD EPYC, Intel Xeon).", "r²SCAN optical spectrum and HSE06 levels in our DFT code, 6 runs (100 atoms): 128 to 360 s each on 16 vCPUs (AMD EPYC, Intel Xeon)."]}